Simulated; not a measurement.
{"formula": "HfZrO4", "space_group": "I4_1md", "property": "electric field gradients and quadrupole couplings", "method": {"name": "r²SCAN", "program": "dft", "known_error": "In our tests on 74 crystals, 83 quadrupole couplings of various elements lay typically 10% from the measured ones, and within 25% four times in five, though small ones can be far off."}, "notes": ["The gradients are for atoms at rest. Vzz is the tensor's principal value of largest size. A coupling is the size of eQVzz/h, for the isotope's tabulated quadrupole moment Q (Stone, IAEA, INDC(NDS)-0833, 2021). A site's number counts its element's sites in the structure's order.", "Spin–orbit coupling is left out, which can move the gradients at and beside Hf. In our tests it moved some heavy elements' by next to nothing, and Bi's in Bi₂Se₃ by over half.", "The remaining notes are on the crystal's structure and ground state.", "The gap in r²SCAN is typically 20 to 30% too narrow, by our tests."], "caution": "Some of these results are doubtful; see the notes after them.", "values": {"sites": {"Hf": {"Vzz_1e21_V_per_m2": 15.2, "asymmetry": 0.94, "isotope": "177Hf", "quadrupole_coupling_size_MHz": 1236, "highest_NQR_line_MHz": 240}, "Zr": {"Vzz_1e21_V_per_m2": 7.47, "asymmetry": 0.58, "isotope": "91Zr", "quadrupole_coupling_size_MHz": 31.8, "highest_NQR_line_MHz": 9.01}, "O1": {"Vzz_1e21_V_per_m2": -1.41, "asymmetry": 0.25, "Vzz_axis": "at right angles to c", "isotope": "17O", "quadrupole_coupling_size_MHz": 0.872, "highest_NQR_line_MHz": 0.259}, "O2": {"Vzz_1e21_V_per_m2": -1.56, "asymmetry": 0.55, "Vzz_axis": "at right angles to c", "isotope": "17O", "quadrupole_coupling_size_MHz": 0.963, "highest_NQR_line_MHz": 0.274}}}, "structure": {"cell": {"a": 6.863, "c": 6.478}, "sites": [["Hf", "4a", 0, 0, 0], ["Zr", "4a", 0, 0, 0.5], ["O", "8b", 0, 0.1942, 0.7518], ["O", "8b", 0, 0.195, 0.2479]], "relaxed_in": "r²SCAN", "starting_structure": "a calculated one from the Alexandria database"}, "ground_state": {"method": "r²SCAN", "program": "dft", "energy_above_hull_meV_per_atom": 52, "magnetic_order": "none"}, "notes_on_the_results": {"notes": ["By Löwdin's projections, O1's p orbital along the axis of Vzz holds 1.71 electrons, and the two across it 1.66 each on average; O2's p orbital along the axis of Vzz holds 1.71 electrons, and the two across it 1.66 each on average. These counts move charge from anions to cations, so they compare only between sites with like neighbours, and to about 0.03 electron. In our tests an imbalance of under 0.2 electron followed the gradient poorly.", "Where the asymmetry is near 1, Vzz's sign and axis say little.", "The remaining notes are on the crystal's structure and ground state.", "Another structure of this formula, one from the Materials Project in space group I4_1md too but with its atoms arranged differently, lies 14 meV per atom below the crystal."]}, "run_times": {"this_property": ["r²SCAN single point with electric field gradients (12 atoms, 256 k-points): 14 s on 4 vCPUs (AMD EPYC).", "r²SCAN single point (12 atoms, 256 k-points): 17 s on 4 vCPUs (AMD EPYC).", "Together these used 2.1 vCPU-minutes."]}}